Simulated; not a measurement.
{"formula": "Si", "space_group": "P6_3/mmc", "property": "point defect", "of": {"defect": "interstitial Si"}, "method": {"name": "r²SCAN supercell at one k-point, searched from several starting structures in PBEsol, corrected for its size, and set against HSE06's band edges", "program": "VASP 6.6.1, with our DFT code for the band edges and the permittivity, and pydefect 0.10.1 for the correction", "known_error": "This sort of defect wasn't checked systematically, but donors' levels deeper than 0.1 eV were 0.4 eV from measured ones on average, and anion vacancies' 0.6 eV; formation energies were 0.5 eV off for Schottky and Frenkel pairs, nearly all in halides, and a like calculation of neutral oxygen vacancies was 0.8 eV off."}, "notes": ["Charges from +4 to −2 were calculated, in a supercell of 48 atoms whose images lie 9.9 Å apart. There, at one mean-value k-point, away from Γ, VASP relaxed 29 defect structures with PBEsol, and then, with r²SCAN, the best at each charge that the defect held. A relaxation stops, often at its first step in the second functional, once it is predicted to gain under 4 meV more in the first or 8 meV in the second, and that gain is counted. One that runs out of steps may have up to 50 meV left. The size correction (after Kumagai and Oba) uses a static permittivity of 11.4 to 12.3 by axis."], "caution": "The crystal's structure or ground state is in some doubt; see the notes after the results.", "structure": {"cell": {"a": 3.833, "c": 6.341}, "sites": [["Si", "4f", "1/3", "2/3", 0.0631]], "relaxed_in": "r²SCAN", "starting_structure": "a calculated one from the Materials Project"}, "values": {"host_band_gap_eV": 0.97, "stable_charges": [2, 0], "further_charges_may_be_stable": true, "transition_levels": [{"charges": "+2/0", "above_valence_band_eV": 0.33, "below_conduction_band_eV": 0.64}], "formation_energy_with_fermi_level_at_valence_band_top_eV": {"+2": 3.1, "+1": 3.44, "0": 3.76, "-1": 4.87, "-2": 6.37}, "formation_energy_with_fermi_level_in_mid_gap_eV": 3.76, "growth_for_these_energies": {"favours_the_defect": "most", "chemical_potentials_from_elements_at_0_K_eV": {"Si": 0.0}, "in_equilibrium_with": ["elemental Si"]}, "capture_of_a_carrier": {"charge_before": 2, "captures": "electron", "zero_phonon_line_eV": 0.63, "relaxation_energy_eV": 0.04, "mean_phonon_energy_meV": null, "huang_rhys_factor": null, "classical_barrier_to_nonradiative_capture_eV": null, "emission_peak_if_radiative_eV": 0.59, "emission_width_at_300_K_eV": 0.11}}, "ground_state": {"method": "r²SCAN", "program": "our DFT code", "energy_above_hull_meV_per_atom": 13, "magnetic_order": "none"}, "notes_on_the_results": {"notes": ["Aligned by the mean electrostatic potential, HSE06's valence-band top lies 0.26 eV below r²SCAN's, and its conduction-band bottom 0.09 eV above r²SCAN's, whose gap is 0.62 eV with the supercell's settings. Unless it is said below, a deep level stays put while those edges move, so its depth changes by that edge's shift.", "The level (+2/0) takes more than one electron at once, but there the charge +1 lies 0.01 eV higher, so near that a negative U isn't shown. No negative state was found to be stable in the gap (though the crossing (0/−1) lies only 0.13 eV inside the conduction band).", "At a charge of +2, it has 12 Si at 2.56 to 3.00 Å. At a charge of 0, it has 6 Si at 2.33 to 2.84 Å, and one Si atom has moved 1.5 Å away from it.", "These energies put the crystal 13 meV per atom above its competing phases of other formulas, which is within the functional's error, so it is taken as level with them, which narrows the chemical potentials' range or fixes them.", "At a charge of +2 the defect can capture an electron from the conduction-band bottom, which frees 0.63 eV. The atoms then move, by 0.6 amu^½ Å in mass-weighted distance, and give 0.04 eV to phonons, so the emission peaks at 0.59 eV. They relax too little within the cell for the phonons' energy to be told from noise, but by a classical estimate the band is 0.11 eV wide at half its height at 300 K. As it came, that energy is 40 meV, for a Huang–Rhys factor of 1.1, which is only for information. The two states' parabolas cross 2.0 eV up, which is the classical barrier to capture without light. Any error in HSE06's gap passes into these energies. This capture is at the level (+2/+1), 0.34 eV above the valence-band top and 0.63 eV below the conduction-band bottom. That isn't among the levels above, since the state at a charge of +1 misses being stable by 0.01 eV where it comes nearest. In that state, with one unpaired electron and 31% of the atoms' spin on one Si, it has 12 Si at 2.55 to 3.01 Å. With so little relaxation the barrier can't be told from noise either. In our tests in GaN, this method's emission peaks were 0.15 to 0.9 eV too low.", "At a charge of −1 and −2, where it isn't stable, the last carriers may be the band's own, which only so small a cell holds near the defect. Each charge's spin was chosen in PBEsol, at a k-point that splits degenerate levels, so a higher one may be the true one. Only the nearest neighbours are listed, so longer bonds may be left out.", "The remaining notes are on the crystal's structure and ground state.", "Another structure of this formula, a measured one (COD 4104917) in space group Fd-3m, lies 13 meV per atom below the crystal.", "At its size, the gap in r²SCAN is typically 20 to 40% too narrow, by our tests, and can be under half the real one."]}, "run_times": {"this_property": ["Our DFT code, r²SCAN single point (4 atoms, 144 k-points): 10 s on 4 vCPUs (Intel Xeon).", "Our DFT code, HSE06 single point with band energies (4 atoms, 245 k-points, bands at 2 k-points): 12 s on 16 vCPUs (AMD EPYC).", "Our DFT code, r²SCAN single point with band energies (4 atoms, 320 k-points, bands at 4 k-points): 13 s on 4 vCPUs (Intel Xeon).", "Our DFT code, r²SCAN DFPT Γ-point phonons, permittivity and Born charges with their ground state (4 atoms, 320 k-points, 1,568-point k-mesh for the density and further k-points of its own for the field's response): 2.9 min on 4 vCPUs (Intel Xeon).", "pydefect, finite-size charge corrections, 28 runs: 1 to 3 s each on 4 vCPUs, summing to 59 s.", "Its runs, timed or not, include those on the perfect crystal, and any on an element, but not those behind its hull of competing phases."]}}